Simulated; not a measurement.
{"formula": "Ba8Au5F", "space_group": "I-4", "property": "plasma frequency and Fermi velocity", "method": {"name": "r²SCAN", "program": "The DFT code and BoltzTraP2 26.3.1", "known_error": "In our tests on 28 metals, its plasma frequencies missed the measured ones by 13% in the median and were mostly too high, most of all in the magnets Fe and FeSn, at 1.7 and 2.6 times the measured."}, "notes": ["BoltzTraP2 interpolated the bands from 376 irreducible k-points. The sums over the Fermi surface are at 300 K, without spin–orbit coupling. The plasma frequency is Drude's, unscreened. All electrons are taken to have one mean free path λ, which isn't calculated. Correlations that make electrons heavier are left out."], "structure": {"cell": {"a": 11.05, "c": 9.647}, "sites": [["Ba", "8g", 0.0412, 0.2676, 0.3512], ["Ba", "8g", 0.0528, 0.2534, 0.8642], ["Au", "2a", 0, 0, 0], ["Au", "8g", 0.2424, 0.2529, 0.6072], ["F", "2c", 0, 0.5, 0.25]], "relaxed_in": "r²SCAN", "starting_structure": "a calculated one from the Alexandria database"}, "values": {"plasma_frequency_eV": 1.66, "rms_fermi_velocity_1e5_m_per_s": 2.59, "resistivity_times_mean_free_path_1e-16_ohm_m2": 49.6, "lowest_plasma_frequency_eV": 1.55, "highest_plasma_frequency_eV": 1.71, "resistivity_times_mean_free_path_along_best_axis_1e-16_ohm_m2": 47.4, "resistivity_times_mean_free_path_along_worst_axis_1e-16_ohm_m2": 54.8}, "ground_state": {"method": "r²SCAN", "program": "dft", "energy_above_hull_meV_per_atom": 95, "magnetic_order": "none"}, "notes_on_the_results": {"notes": ["The plasma frequency is 1.71 eV in the ab plane and 1.55 along c, with a root mean square of 1.66. On their own k-mesh, these sums have 0.66 states per eV and atom at the Fermi level.", "The resistivity times λ is 47.4 × 10⁻¹⁶ Ω m² in the ab plane and 54.8 along c, with a harmonic mean of 49.6."]}, "run_times": {"this_property": ["r²SCAN single point with band energies, 7 runs (14 atoms, 72 k-points): from 24 s (bands at 21 k-points) to 3.3 min (bands at 320 k-points) on 16 vCPUs (Intel Xeon), summing to 13 min.", "BoltzTraP2, band interpolation and Boltzmann transport, 4 runs (14 atoms, 7 bands): from 2 s (144 irreducible k-points) to 3 s (376 irreducible k-points) on 4 vCPUs (AMD EPYC), summing to 11 s.", "Together these used 3.6 vCPU-hours."]}}